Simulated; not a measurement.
{"formula": "Sc2Zr4Ga3N3", "space_group": "C2/c", "property": "orbital make-up of the electronic states", "method": {"name": "r²SCAN, with Löwdin's projections of the states", "program": "our DFT code", "known_error": "In our tests on 61 crystals, our DFT code and VASP agreed within 0.05 eV on a centre and 1 point on a share nine times in ten, but another choice of orbitals often changes a share by 10 to 60% of itself, and typically moves a centre by 0.1 eV, or by 0.3 for an early metal's d and 0.7 for a metal's p."}, "notes": ["Our DFT code projects the states on free atoms' orbitals, made orthogonal by Löwdin's method, and our own script averages over energy, so counts and shares are approximate.", "A shell's centre is the mean energy of the middle 80% of its filled states, over all its element's atoms, and its marks are the means around their 10% and 90% points. Its count includes its share of the bonds, so a formally empty shell has one too.", "What a shell has below the lowest energy that is counted, as in the 2s bands of N, O and F, is left out, so its count can be short.", "Energies are from the Fermi level, and states are counted down to −12 eV, or −17 for Ga 4s. A shell may have gaps between its marks, so its centre is a mean and needn't be a level. Weight in a distant band can pull a mark far out, and the centre too.", "Densities of states are of both spins, and are converged to about 5%, except beside narrow peaks and in dips. Those at the Fermi level are averaged over about 0.1 eV, so beside a steep edge they take in its tail.", "The rest of the states lies in shells that aren't named, such as most elements' outer s, or in no orbital, as between the atoms. Most metals' empty p shells aren't projected on, so their neighbours' counts and shares take in part of that weight.", "The d shell of Sc is wide enough to take in part of the neighbours' states, so its weight in the filled states and at the Fermi level can be too high."], "structure": {"cell": {"a": 9.791, "b": 5.654, "c": 14.272, "beta": 103.19}, "sites": [["Sc", "8f", 0.053, 0.0826, 0.9117], ["Zr", "8f", 0.1127, 0.4153, 0.0885], ["Zr", "8f", 0.2213, 0.4173, 0.4114], ["Ga", "4e", 0, 0.5787, 0.25], ["Ga", "8f", 0.1695, 0.0859, 0.2504], ["N", "4c", 0.25, 0.25, 0], ["N", "8f", 0.0828, 0.248, 0.5]], "relaxed_in": "r²SCAN", "starting_structure": "a calculated one from the Open Quantum Materials Database"}, "values": {"filled_shells": {"Sc 3d": {"electrons_per_atom": 1.7, "centre_eV": -2.48, "lower_mark_eV": -5.5, "upper_mark_eV": -0.4}, "Zr 4d": {"electrons_per_atom": 2.7, "centre_eV": -2.76, "lower_mark_eV": -5.7, "upper_mark_eV": -0.6}, "Ga 4s": {"electrons_per_atom": 1.2, "centre_eV": -5.96, "lower_mark_eV": -8.2, "upper_mark_eV": -3.3}, "Ga 4p": {"electrons_per_atom": 2.2, "centre_eV": -2.17, "lower_mark_eV": -6.3, "upper_mark_eV": -0.9}, "N 2p": {"electrons_per_atom": 4.1, "centre_eV": -4.92, "lower_mark_eV": -5.8, "upper_mark_eV": -4.0}}, "states_at_the_fermi_level_per_eV_per_atom": 0.25, "mean_states_per_eV_per_atom_in_ranges_from_the_fermi_level": {"−1.5 to 0 eV": 0.5, "−0.3 to 0 eV": 0.28, "0 to 0.3 eV": 0.27, "0 to 1.5 eV": 0.41}, "shares_at_the_fermi_level_percent": {"Zr 4d": 55, "Sc 3d": 22, "Ga 4p": 14, "N 2p": 3, "Ga 4s": 2, "the rest": 4}, "states_at_the_fermi_level_per_eV_per_atom_of_its_element": {"Sc 3d": 0.33, "Zr 4d": 0.41, "Ga 4s": 0.019, "Ga 4p": 0.14, "N 2p": 0.027}}, "ground_state": {"method": "r²SCAN", "program": "our DFT code", "energy_above_hull_meV_per_atom": 125, "magnetic_order": "none"}, "notes_on_the_results": {"notes": ["Within 1.5 eV of the Fermi level the density of states, per eV and atom and averaged over about 0.1 eV, is highest (0.83) at −1.40 eV. It stays above half of that from −2.08 to −0.63 eV, which reaches beyond those 1.5 eV. Within 1.5 eV of the Fermi level it is lowest (0.23) at +0.05 eV."]}, "run_times": {"this_property": ["Our DFT code, r²SCAN single point with density of states (24 atoms, 147 k-points, 980-point k-mesh for the density of states): 2.1 min on 16 vCPUs (Intel Xeon)."]}}